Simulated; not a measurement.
{"formula": "BaAu9Sb2", "space_group": "R-3m", "property": "relaxed structure and formation energy", "method": {"name": "r²SCAN", "program": "dft", "known_error": "On alloys and other crystals with few anions or none in our tests, it missed measured formation enthalpies by 0.05 eV per atom and volumes by 1.5% on average. Its competing phases and elements may have used any of our builds. Put on one zero, their energies agreed within 0.13 meV per atom in nine of ten, but about one magnetic run in fifty ended in another state."}, "notes": ["The values with spin–orbit coupling rest on a further run, with no atom moved. All the others leave it out.", "The hull is built from a list of measured and predicted phases of these elements, in the same method. Most of those were relaxed by a learned potential and then loosely by DFT, which in a few left the potential's cell as it was.", "In our tests the cohesive energies of 22 transition metals missed by 0.4 eV per atom on average, and a compound carries its elements' errors in proportion.", "The states at the Fermi level are averaged over about 0.1 eV.", "A label such as Au1 counts that element's sites, in the structure's order.", "The formation energy is relative to bcc Ba, fcc Au and rhombohedral Sb.", "Our list of phases has no other structure of this formula, so none was compared."], "caution": "Some of these results are doubtful; see the notes after them.", "values": {"formation_energy_eV_per_atom": -0.188, "energy_above_hull_meV_per_atom": 91, "cohesive_energy_eV_per_atom": 3.35, "band_gap_eV": 0.0, "states_at_fermi_level_per_eV_per_atom": 0.35, "unenhanced_sommerfeld_coefficient_mJ_per_K2_per_mol_of_atoms": 0.83, "density_g_per_cm3": 12.74, "volume_Å3_per_atom": 23.39, "magnetic_order": "none", "formation_energy_with_spin_orbit_eV_per_atom": -0.188, "band_gap_with_spin_orbit_eV": 0.0, "states_at_fermi_level_with_spin_orbit_per_eV_per_atom": 0.34, "dimensions_of_bonding": 3, "is_polar": false, "nearest_neighbours_Å": {"Au–Sb": 2.69, "Au–Au": 2.77, "Ba–Au": 3.49}, "neighbours": {"Ba": "18 Au (6 at 3.49 and 12 at 3.71 Å)", "Au1": "6 Au at 2.82 Å and 6 Sb at 3.50 Å", "Au2": "6 Au (3 at 2.77 and 3 at 2.78 Å) and 3 Ba at 3.49 Å", "Au3": "1 Sb at 2.69 Å, 7 Au at 2.77 to 3.18 Å and 2 Ba at 3.71 Å", "Sb": "6 Au (3 at 2.69 and 3 at 3.50 Å)"}, "shortest_distances_of_other_pairs_Å": {"Sb–Sb": 3.55}, "lowest_mixture_of_other_formulas": [{"formula": "Au", "share_of_atoms": 0.583}, {"formula": "BaAu2Sb2", "space_group": "P2_1/m", "share_of_atoms": 0.417, "formation_energy_eV_per_atom": -0.671, "structure_is_from": "the Materials Project"}], "energy_above_that_mixture_meV_per_atom": 91}, "structure": {"cell": {"a": 6.046, "c": 26.605}, "sites": [["Ba", "3a", 0, 0, 0], ["Au", "3b", 0, 0, 0.5], ["Au", "6c", 0, 0, 0.3306], ["Au", "18h", 0.1752, 0.8248, 0.2523], ["Sb", "6c", 0, 0, 0.1784]], "relaxed_in": "r²SCAN", "before_relaxation": {"source": "a calculated one from the Alexandria database", "space_group": "R-3m", "cell": {"a": 5.765, "c": 27.878}, "sites": [["Ba", "3a", 0, 0, 0], ["Au", "3b", 0, 0, 0.5], ["Au", "6c", 0, 0, 0.3337], ["Au", "18h", 0.1651, 0.8349, 0.2491], ["Sb", "6c", 0, 0, 0.1561]]}}, "notes_on_the_results": {"notes": ["DFT reaches this structure both by itself and after a learned potential has taken the relaxation's first steps. No distortion of lower symmetry was looked for, except any that an order of spins or orbitals brings, so the crystal may be unstable against one.", "The crystal's relaxation moved far from the starting structure.", "No lower state came from starting with parallel spins."]}, "run_times": {"relaxation_and_ground_state": ["The learned potential PET-MAD, first guess at the structure, which DFT may not use (12 atoms): 8 s on 4 vCPUs (AMD EPYC).", "r²SCAN single point, 6 runs (12 atoms): from 9 s (32 k-points, spin-polarised) to 32 s (108 k-points, spin-polarised, light settings) on 4 vCPUs (Intel Xeon), summing to 2.2 min.", "r²SCAN relaxation, 2 runs (12 atoms): 23 s (196 k-points, 9 steps) and 56 s (392 k-points, 12 steps) on 16 vCPUs (Intel Xeon).", "r²SCAN relaxation (12 atoms, 64 k-points, 6 steps): 15 s on 4 vCPUs (Intel Xeon).", "r²SCAN single point with band energies (12 atoms, 196 k-points, bands at 98 k-points): 12 s on 16 vCPUs (AMD EPYC).", "r²SCAN single point with density of states (12 atoms, 108 k-points, 864-point k-mesh for the density of states): 18 s on 16 vCPUs (Intel Xeon).", "r²SCAN+SOC single point with density of states (12 atoms, 108 k-points, 864-point k-mesh for the density of states): 43 s on 16 vCPUs (Intel Xeon).", "Together these used 51 vCPU-minutes."]}}